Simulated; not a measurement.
{"formula": "C10H13Cl2N3O4", "space_group": "P-1", "property": "band gap", "method": {"name": "HSE06, without phonons or spin–orbit coupling, but for the values that name the coupling", "program": "dft", "known_error": "In our tests on crystals of molecules or rare-gas atoms, HSE06's gap was 2 to 4.6 eV narrower than our G₀W₀'s and 3.8 narrower than one measured band gap, though 0.3 above one edge of absorption."}, "notes": ["Coordinates of k are in the reciprocal axes of the conventional cell."], "structure": {"cell": {"a": 8.028, "b": 8.365, "c": 9.868, "alpha": 85.34, "beta": 74.97, "gamma": 74.5}, "sites": [["C", "2i", 0.0017, 0.2412, 0.4887], ["C", "2i", 0.0501, 0.8339, 0.6085], ["C", "2i", 0.091, 0.0687, 0.2742], ["C", "2i", 0.1246, 0.676, 0.3988], ["C", "2i", 0.1915, 0.3312, 0.9869], ["C", "2i", 0.2301, 0.8231, 0.5925], ["C", "2i", 0.3069, 0.6639, 0.3784], ["C", "2i", 0.2963, 0.1606, 0.9233], ["C", "2i", 0.3556, 0.7378, 0.4802], ["C", "2i", 0.4442, 0.3554, 0.8218], ["H", "2i", 0.0542, 0.3611, 0.9783], ["H", "2i", 0.1419, 0.2303, 0.4764], ["H", "2i", 0.1095, 0.8696, 0.9], ["H", "2i", 0.1502, 0.8583, 0.0466], ["H", "2i", 0.1944, 0.3372, 0.096], ["H", "2i", 0.2261, 0.1189, 0.8569], ["H", "2i", 0.2729, 0.8818, 0.6665], ["H", "2i", 0.259, 0.5676, 0.9159], ["H", "2i", 0.3214, 0.0667, 1.0037], ["H", "2i", 0.4, 0.1911, 0.2177], ["H", "2i", 0.4252, 0.8958, 0.2071], ["H", "2i", 0.4332, 0.4572, 0.2433], ["H", "2i", 0.4124, 0.7805, 0.8726], ["O", "2i", 0.0406, 0.0053, 0.1852], ["O", "2i", 0.1874, 0.8006, 0.9566], ["O", "2i", 0.2511, 0.0558, 0.2742], ["O", "2i", 0.463, 0.2735, 0.1725], ["N", "2i", 0.2888, 0.4433, 0.8989], ["N", "2i", 0.4331, 0.5772, 0.2649], ["N", "2i", 0.4617, 0.1939, 0.8388], ["Cl", "2i", 0.0551, 0.5875, 0.278], ["Cl", "2i", 0.4212, 0.2783, 0.5338]], "relaxed_in": "r²SCAN+rVV10", "starting_structure": "a measured one from the Crystallography Open Database"}, "values": {"band_gap_eV": 4.3, "gap_type": "indirect", "valence_top_at": "zone-boundary point k = (0.5, 0, 0)", "conduction_bottom_at": "zone-boundary point k = (0, 0.5, 0)", "least_direct_gap_eV": 4.37, "least_direct_gap_at": "zone-boundary point k = (0, 0.5, 0)", "band_gap_with_spin_orbit_eV": 4.3}, "ground_state": {"method": "r²SCAN+rVV10", "program": "dft", "energy_above_hull_meV_per_atom": 228, "band_gap_eV": 3.5, "magnetic_order": "none"}, "notes_on_the_results": {"notes": ["Spin–orbit coupling doesn't change the gap in r²SCAN on this structure, and so is taken not to change HSE06's.", "The remaining notes are on the crystal's structure and ground state.", "Its volume ends 8% smaller than in the measured structure from which it began. The calculation leaves out thermal and zero-point expansion."]}, "run_times": {"this_property": ["HSE06 single point with band energies (64 atoms, 12 k-points, bands at 8 k-points): 53 s on 32 vCPUs (Intel Xeon).", "r²SCAN single point, 2 runs (64 atoms): 17 s (75 k-points) and 19 s (18 k-points) on 16 vCPUs.", "r²SCAN single point with band energies, 3 runs (64 atoms, 18 k-points): from 14 s (bands at 15 k-points) to 50 s (bands at 60 k-points) on 16 vCPUs, summing to 86 s.", "r²SCAN+SOC single point with band energies (64 atoms, 18 k-points, with a search for the band edges over many further k-points): 1.7 min on 16 vCPUs (Intel Xeon).", "Together these used 89 vCPU-minutes.", "Of these, the runs added for a study of the band edges with spin–orbit coupling (methods run: r²SCAN, r²SCAN+SOC) used 60 vCPU-minutes.", "A calculation may also rest on runs that weren't added for it."]}}